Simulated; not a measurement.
{"formula": "Sc2O3", "space_group": "Ia-3", "property": "point defect", "of": {"defect": "interstitial Si"}, "method": {"name": "HSE06 supercell at one k-point, with the atoms relaxed from where r²SCAN left them after a search in PBEsol, and corrected for its size, with r²SCAN's changes of energy in a larger supercell of 160 atoms", "program": "VASP 6.6.1, with our DFT code for the band gap and the permittivities, and pydefect 0.10.1 for the correction", "known_error": "This sort of defect wasn't checked systematically, but donors' levels deeper than 0.1 eV were 0.3 eV from measured ones on average, and anion vacancies' 0.5 eV; those tests had no larger supercell and no relaxation in the hybrid. This method failed a later check on impurities of many sorts, though it would have passed without the cases in Ge. It missed 11 of 52 measured levels, and we allowed at most a fifth. With each missed one put at a band edge, it was off by 17% of the gap on average, and a guess of mid-gap by 24%. That leaves out 54 more, which it hadn't settled or hadn't been run for. Of the 33 in hosts other than Ge it missed 2, and was off by 9%, against that guess's 24%."}, "notes": ["Each charge's spin was chosen at a k-point that splits degenerate levels, and in PBEsol unless another came close there, so a higher one may be the true one. Only its likeliest places were calculated, so a lower one may have been missed. Only the nearest neighbours are listed, so longer bonds may be left out.", "The remaining notes are on the crystal's structure and ground state.", "The gap in r²SCAN is typically 20 to 30% too narrow, by our tests."], "caution": "Some of these results are doubtful; see the notes after them.", "structure": {"cell": {"a": 9.836}, "sites": [["Sc", "8a", 0, 0, 0], ["Sc", "24d", 0.2859, 0, 0.25], ["O", "48e", 0.0955, 0.1415, 0.6312]], "relaxed_in": "r²SCAN", "starting_structure": "a measured one from the Crystallography Open Database"}, "values": {"host_band_gap_eV": 5.72, "stable_charges": [4, 2, 0, -2], "further_charges_may_be_stable": true, "transition_levels": [{"charges": "+4/+2", "above_valence_band_eV": 3.72, "below_conduction_band_eV": 1.99}, {"charges": "+2/0", "above_valence_band_eV": 4.57, "below_conduction_band_eV": 1.15}, {"charges": "0/-2", "above_valence_band_eV": 5.08, "below_conduction_band_eV": 0.63}]}, "ground_state": {"method": "r²SCAN", "program": "our DFT code", "energy_above_hull_meV_per_atom": 0, "magnetic_order": "none"}, "notes_on_the_results": {"notes": ["Charges from +4 to −2 were calculated, in a supercell of 80 atoms whose images lie 9.8 Å apart. There, at one mean-value k-point, away from Γ, VASP relaxed 30 defect structures with PBEsol, and then, with r²SCAN, the best at each charge that the defect held. A relaxation stops, often at its first step in the second functional, once it is predicted to gain under 4 meV more in the first or 8 meV in the second, and that gain is counted. One that runs out of steps may have up to 50 meV left. The size correction (after Kumagai and Oba) uses a static permittivity of 15.6.", "VASP then relaxed the perfect cell and seven of the defect's structures in HSE06, on the same lattice. The perfect cell's atoms moved by up to 0.01 Å, which gained 0.01 eV, and the defect's structures were given the same moves beforehand. The valence-band top is the perfect cell's highest level, moved by r²SCAN's step from its k-point to the true top. The gap of 5.72 eV is HSE06's by our DFT code on r²SCAN's structure, plus the 0.02 eV by which relaxing widened it at the cell's k-point.", "With r²SCAN, VASP also relaxed the states that are stable or nearly so in a larger supercell, of 160 atoms whose images lie 13.9 Å apart, and corrected them likewise. That changed their energies by +0.02 eV at +4, −0.01 eV at +3, +0.09 eV at +2, +0.01 eV at +1, −0.02 eV at 0, −0.04 eV at −1 and −0.14 eV at −2. HSE06 wasn't run in that cell, and its energies at those charges are given the same changes. A still larger cell might move a level by up to as much again, either way.", "As the Fermi level rises through the gap, the defect's charge goes from +4 to +2, then 0, then −2. (+4/+2) lies 3.72 eV above the valence-band top and 1.99 eV below the conduction-band bottom. It takes more than one electron at once (negative U), and there the charge +3 lies 1.07 eV higher. (+2/0) lies 4.57 eV above the valence-band top and 1.15 eV below the conduction-band bottom. It takes more than one electron at once (negative U), and there the charge +1 lies 0.48 eV higher. (0/−2) lies 5.08 eV above the valence-band top and 0.63 eV below the conduction-band bottom. It takes more than one electron at once, but there the charge −1 lies 0.06 eV higher, so near that a negative U isn't shown.", "Counting from the valence-band top, the study from r²SCAN's energies, in HSE06's gap of 5.70 eV on r²SCAN's structure, has (+4/+2) at 3.52 eV; (+2/0) at 4.46 eV; (0/−1) at 4.92 eV; (−1/−2) at 5.00 eV.", "At a charge of +2, it has 3 O at 1.70 Å, and one Sc atom has moved 0.9 Å away from it. At a charge of 0, it has 2 O at 1.69 to 1.72 Å, and one O atom has moved 0.8 Å off its site. At a charge of +4, it has 4 O at 1.62 Å. At a charge of −2, it has 2 O at 1.83 Å.", "The defect's own relaxation in HSE06 gained 0.03 eV at +4, 0.02 eV at +3, 0.02 eV at +2, 0.02 eV at +1, 0.01 eV at 0, 0.02 eV at −1 and 0.02 eV at −2.", "The following capture's numbers are only for information, and aren't settled, since one of its two states isn't counted as stable. At a charge of 0 the defect can capture a hole from the valence-band top, which frees 4.09 eV. The atoms then move, by 1.6 amu^½ Å in mass-weighted distance, and give 0.92 eV to phonons, so the emission peaks at 3.18 eV. Of that relaxation, 0.34 eV is the correction for the cell's size, mostly for the ions' polarisation beyond it. The motion and its forces are only those within the cell. By the forces that set off that motion, the phonons' mean energy is 72 meV, and so the Huang–Rhys factor is 13. That makes the band 0.60 eV wide at half its height in the cold, and 0.64 eV at 300 K. The two states' parabolas cross 2.8 eV up, which is the classical barrier to capture without light. Any error in HSE06's gap passes into these energies. This capture is at the level (+1/0), 4.09 eV above the valence-band top and 1.62 eV below the conduction-band bottom. That isn't among the levels above, since the state at a charge of +1 misses being stable by 0.48 eV where it comes nearest. In that state, with one unpaired electron and 32% of the atoms' spin on one Si, it has 2 O at 1.65 to 1.68 Å, and one O atom has moved 0.8 Å off its site.", "HSE06 often makes so wide a gap too narrow, by a few tenths of an eV or, in the widest, by over 2 eV, so levels may lie further from one edge or both than is given, and one just inside the true gap may be missed.", "The functionals r²SCAN, HSE06 and DD-RSH-CAM agree that this defect can turn positive (a donor level) or negative (an acceptor level), but not on its charges: in r²SCAN it is stable at a charge of +4, +2, 0, −1 and −2; in HSE06 and DD-RSH-CAM at +4, +2, 0 and −2. A level counts here however deep it is, and needn't dope the crystal. Further charges may be stable in HSE06. Of the levels that can be compared, (0/−2) differs most: HSE06 and DD-RSH-CAM put it 89% and 83% of the way up their gaps, and differ by 6% of the gap. These results aren't independent: each hybrid starts from r²SCAN's structures and spins and tries no other charge, and r²SCAN takes HSE06's band edges.", "Across a series of dopants between the atoms in this crystal, r²SCAN, HSE06 and DD-RSH-CAM mostly agree on the trend of the levels that all three give as values. Among 12 dopants, 86 pairs of those levels have the same charges and lie at least 5% of the gap apart in some functional, and all three put 81 of these pairs in the same order. That leaves out any level that one of them doesn't settle, on which they may agree less. On whether a dopant can turn positive, negative, both or neither anywhere in the gap, they agree for 13 of the 13 whose stable charges all three give.", "The remaining notes are on the crystal's structure and ground state.", "Only estimates put some other structures of this formula higher, so one may still be lower. They rest partly on a stored DFT result in ABINIT's r²SCAN, shifted by a fit to the scale of our DFT code's r²SCAN, and partly on a structure that a learned potential relaxed, and DFT didn't."]}, "run_times": {"this_property": ["Our DFT code, r²SCAN single point (40 atoms, 3×3×3 k-mesh): 9 s on 4 vCPUs (AMD EPYC).", "Our DFT code, HSE06 single point with band energies (40 atoms, 3×3×3 k-mesh, bands at 3 k-points): 2.1 min on 16 vCPUs (AMD EPYC).", "Our DFT code, r²SCAN single point with band energies (40 atoms, 4×4×4 k-mesh, bands at 4 k-points): 6 s on 16 vCPUs (AMD EPYC).", "Our DFT code, r²SCAN DFPT Γ-point phonons, permittivity and Born charges with their ground state (40 atoms, 3×3×3 k-mesh, further k-points of its own for the field's response): 77 s on 16 vCPUs (AMD EPYC).", "pydefect, finite-size charge corrections, 44 runs: 2 to 4 s each on 4 vCPUs, summing to 1.7 min.", "Its runs, timed or not, include those on the perfect crystal, and the semilocal search for the defect's structures."]}}